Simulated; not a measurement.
{"formula": "V2O5", "space_group": "Fdd2", "property": "lattice thermal conductivity", "of": {"temperature_K": 600}, "method": {"name": "the phonons' Boltzmann equation by relaxation times, with three-phonon and isotope scattering, and wave-like tunnelling between branches, on forces from r²SCAN", "program": "The DFT code and phono3py 4.13, with our own scripts for the force constants", "known_error": "In our tests near 300 K, some in PBEsol, crystals that were too anharmonic for this method or had imaginary modes came out at 0.3 to 4 times the measured value."}, "notes": ["An element's sites are numbered in the order in which the structure lists them.", "Wavevectors q are in the reciprocal axes of the conventional cell.", "The remaining notes are on the crystal's structure and ground state.", "In our tests on thirteen oxides of pentavalent V, the gap in r²SCAN was from 13% narrower than the measured one to 30% wider, and more often wider."], "caution": "Some of these results are doubtful; see the notes after them.", "values": {"conductivity_W_per_m_K": null}, "structure": {"cell": {"a": 10.146, "b": 19.975, "c": 5.525}, "sites": [["V", "16b", 0.0423, 0.0802, 0], ["O", "8a", 0, 0, 0.1127], ["O", "16b", 0.1018, 0.372, 0.4539], ["O", "16b", 0.1345, 0.3213, 0.0006]], "relaxed_in": "r²SCAN", "starting_structure": "a calculated one from the Alexandria database"}, "ground_state": {"method": "r²SCAN", "program": "dft", "energy_above_hull_meV_per_atom": 52, "magnetic_order": "none"}, "notes_on_the_results": {"notes": ["The conductivity isn't settled, since the fitted force constants give imaginary phonons, among them one of 15i cm⁻¹ at q = (0, 0, 2/3) (in the Brillouin zone of Fdd2), moving the atoms mostly along b, with 50% of its kinetic energy on O (19% on O3 and 17% on O2) and 50% on V, so the crystal may be unstable at 0 K in this method, though the error from the fit or the k-points can be as large in a soft mode.", "With the imaginary modes simply left out, phono3py gives 3.1 W/(m K) at 600 K, as a mean over directions, with principal values from 2.5 to 3.7. That is by relaxation times and tunnelling, and without four-phonon scattering. It may be far off, and counts as no value. In our test in DFT, five real crystals with modes of up to 110i cm⁻¹ came out at 0.3 to 1.9 times their measured conductivities.", "Its harmonic spectrum, by frozen waves, leaves it unsettled whether any mode is imaginary. The lowest came out at 8i cm⁻¹ at the zone-boundary point q = (0, 1, 0).", "The remaining notes are on the crystal's structure and ground state.", "The crystal lies 52 meV per atom above another structure of this formula, one from our own calculations in space group P4/n.", "Another structure of this formula, a measured one (COD 2020756) in space group Pmmn, lies 40 meV per atom below the crystal."]}, "run_times": {"this_property": ["Drawing of randomly displaced supercells: 2 s on 4 vCPUs (AMD EPYC).", "r²SCAN single point, 92 runs: from 8 s (42 atoms, 2×2×2 k-mesh) to 20 s (70 atoms, 2×2×2 k-mesh) on 16 vCPUs (AMD EPYC), summing to 19 min.", "r²SCAN single point, 12 runs: from 17 s (42 atoms, 3 k-points) to 33 s (70 atoms, 2 k-points) on 4 vCPUs (AMD EPYC), summing to 5.5 min.", "r²SCAN DFPT permittivity and Born charges with their ground state (14 atoms, 48 k-points, further k-points of its own for the field's response): 10 s on 16 vCPUs (AMD EPYC).", "phono3py, harmonic phonons, after a fit of force constants to given forces (14 atoms, 540 q-points): 98 s on 16 vCPUs (AMD EPYC).", "phono3py, phonon Boltzmann transport by relaxation times with three-phonon scattering, after a fit of force constants to given forces (14 atoms, 540 q-points): 3.7 min on 16 vCPUs (AMD EPYC).", "Together these used 6.8 vCPU-hours."]}}